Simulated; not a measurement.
{"subject": "A step of wet etching: the Si–N bond of SiF₃–NHBH₂, attacked in water by water, with 3 further water molecules", "context": "The cluster is a free molecule that stands for one site of SiBN, with no lattice to hold it. The etchant is met in rinses and every aqueous bath. Clusters and etchants are crossed systematically, so this needn't be a workable etch, and one step's rate isn't a film's etch rate.", "cluster_smiles": "B[NH:2][Si:1](F)(F)F", "etchant_smiles": "[OH2:3]", "numbered_atoms": "1 is the centre, 2 leaves it, and 3 or an atom like it attacks. Protons on N, O, S and halogens are free to move, so the names are of the starting forms.", "total_charge": 0, "method": {"search": "A learned potential (OrbMol-v2), with a correction for the solvent that we fitted to DFT, searched at random for the complexes, intermediates and saddles, with protons passing directly or by way of the other molecules. It kept only paths on which the named etchant breaks the named bond, though a water may bind the centre too, and which leave the cluster's other bonds whole. So an attack by another of the molecules, on another bond or on a capping group may be faster. Most of that search ran on a quicker network that we taught to copy the potential, which then refined the lowest. All structures are closed shells, so no path by way of radicals, or of the solid's own electrons and holes, was searched.", "structures_and_vibrations": "B3LYP-D4 in PySCF, in a C-PCM continuum of water with SMD's radii (but at least 2 Å for metals), then converged the lowest candidates, followed each saddle downhill to both its ends by relaxations in short steps, and gave the vibrations, by differences of its forces. Its basis is def2-SVP on H to F, and def2-TZVP on heavier atoms without the main groups' f functions, with diffuse functions on N, chalcogens and halogens. Every structure, vibration and energy here is from DFT or beyond. ", "energies": "Final energies are single points by PySCF, in the def2-TZVPD basis with density fitting, in SMD's continuum of water at 25 °C, with SMD18's radii for Br and I and at least 2 Å for each metal. Elements past Kr have def2's scalar-relativistic core potentials, and there is no other relativity, no spin–orbit coupling and no counterpoise correction. The second continuum is C-PCM, with 1.2 times the van der Waals radii (1.32 Å for H, and at least 2.4 Å for metals) and no surface tensions. The values in a vacuum are on the same structures. There most ions with two or more negative charges don't bind their last electrons, which only the basis holds in. CCSD(T) is a composite estimate of its basis limit in a vacuum, with ωB97M-V's solvation energy added: Hartree–Fock in quadruple zeta, MP2's correlation extrapolated from triple and quadruple zeta (both by PySCF), and Psi4's DLPNO-CCSD(T) less its local MP2 in triple zeta, with its normal cut-offs, but for a tight one on pairs and looser ones on triples. The bases are jun-cc-pV(n+d)Z for H, B to F and Al to Cl, cc-pwCVnZ for the d block, and aug-cc-pwCVnZ less its highest diffuse shell for the heavier p block, with core potentials from Cu on. The d block's outer cores and the heavier p block's d shells are correlated, and other cores are frozen. On 14 small reactions of ours, the local approximation was 0.014 eV (0.6% of their mean size) from canonical CCSD(T) on average, and at most 0.04 eV (3%), and bound every complex a little too weakly.", "charges_and_bond_orders": "Charges, Wiberg's bond orders (both in intrinsic atomic orbitals) and frontier levels are ωB97M-V's in SMD. Atoms are numbered by their lines in that point's own structure, and angles are in degrees.", "free_energies": "A free energy adds to each method's energy the zero-point and thermal terms of a rigid rotor and harmonic oscillator, with Grimme's free-rotor entropy for soft modes, at 1 mol/L. Each state is the lowest arrangement that was found for it, with no symmetry number or entropy of conformers, so values are for one bond. Changes of conformer and of hydrogen bonds, the moves of protons away from an intermediate's centre or within the reactants' and products' complexes, and a metal's uptake of water are all taken to be fast.", "barriers_and_rates": "The barrier is the largest rise in free energy along the path, from the separate reactants, their complex, or any intermediate that is reached before that rise's top. B3LYP-D4, with estimated thermal terms, judges which minima off the path are so reached. But where such a minimum seemed deep enough to raise the barrier, and its way in lay within about 30 kJ/mol of that top, ωB97M-V at 25 °C settles it for all methods. Every method's barrier is along the path that is lowest by ωB97M-V, which needn't be its own lowest. Rates are Eyring's, with no tunnelling or recrossing. The continuum is that of pure water at 25 °C at every temperature, which is a rough stand-in for a hot or concentrated bath, and its own entropy is counted in the energy. Bringing molecules together costs a gas's entropy here, so a barrier from the separate reactants probably grows too fast with temperature, by roughly 15 kJ/mol in 100 K, and these rates give no reliable activation energy."}, "known_errors": "These calculations missed their check against measurements, in every method. On 31 measured rates of molecules in water, ωB97M-V's barriers are 13 kJ/mol (17%) off on average, which is over a hundredfold in rate. It orders 49 of 53 clearly different pairs of molecules' rates rightly, but its differences are about as far off as the measured ones are large. Against 19 etch rates of Si, Ge and their compounds, each taken as one site's barrier, it's 27 kJ/mol (30%) off, and orders only 16 of 21 clear pairs rightly, so it doesn't predict selectivities. Its 22 activation energies are 30 kJ/mol (51%) too low on average. No molecule tested an oxidation, fluoride's attack on Si, or any bond of Si or Ge but Si–O, and nothing tested HfO₂, ZrO₂, a low-k film or any III–V compound but AlN. For Si–N bonds, ωB97M-V's barriers are 38 kJ/mol (40%) too low on average against six etch rates of silicon nitride, and they wrongly make it faster than silica in dilute HF. In our own tests, three new searches in place of the one, with an earlier and less thorough way of following them up, moved 102 barriers by 4 kJ/mol (6%) on average, 13 of them by over 10, and by at most 26. Converging and vibrating the structures again in a triple-zeta basis on every atom moved 21 smaller cases' barriers by 1.2 kJ/mol (1.4%) on average, and by at most 4. The forces leave out the grid's response. Adding it, on a finer grid, moved 34 structures' free energies by 0.3 kJ/mol on average (0.4% of a typical barrier), and by at most 3.", "separate_reactants": {"about": "The zero of every level is the cluster alone at 1 mol/L, and the etchant together with its waters at 13.8 mol/L, which is pure water's 55.3 shared among such clusters, each in the continuum.", "cluster": {"centre": "Si3", "centre's_charge": 2.12, "centre's_neighbours": [{"atoms": "Si3–N2", "group": "NH(B), which leaves", "length_ang": 1.688, "bond_order": 0.76, "charge": -1.01, "hydrogen_bonds_accepted": 0}, {"atoms": "Si3–F4", "group": "F", "length_ang": 1.586, "bond_order": 0.67, "charge": -0.56, "hydrogen_bonds_accepted": 0, "angle_from_the_leaving_atom": 110}, {"atoms": "Si3–F5", "group": "F", "length_ang": 1.588, "bond_order": 0.66, "charge": -0.56, "hydrogen_bonds_accepted": 0, "angle_from_the_leaving_atom": 113}, {"atoms": "Si3–F6", "group": "F", "length_ang": 1.589, "bond_order": 0.66, "charge": -0.56, "hydrogen_bonds_accepted": 0, "angle_from_the_leaving_atom": 113}], "highest_filled_eV": -11.646, "lowest_empty_eV": 0.733}, "etchant_with_its_waters": {"molecules": "4 H₂O", "highest_filled_eV": -11.552}}, "mechanism": "associative: the centre takes a new group, and the bond breaks afterwards", "lowest_path_found": [{"point": "the reactants' complex", "molecules": "BSiH₃NF₃ + 4 H₂O", "free_energy_at_25_C_kJ_per_mol": {"ωB97M-V": 22.5, "PBE0-D3(BJ)": 20.9, "r²SCAN-D4": 20.0, "LC-ωPBE-D3(BJ)": 23.5, "CCSD(T)": 24.9, "ωB97M-V in C-PCM": 26.2}, "energy_without_thermal_terms_by_ωB97M-V_kJ_per_mol": -21.2, "centre": "Si3", "centre's_charge": 2.1, "centre's_neighbours": [{"atoms": "Si3–N2", "group": "NH(B), which leaves", "length_ang": 1.683, "bond_order": 0.78, "charge": -1.01, "hydrogen_bonds_accepted": 0}, {"atoms": "Si3–F4", "group": "F", "length_ang": 1.591, "bond_order": 0.66, "charge": -0.56, "hydrogen_bonds_accepted": 0, "angle_from_the_leaving_atom": 114}, {"atoms": "Si3–F5", "group": "F", "length_ang": 1.588, "bond_order": 0.66, "charge": -0.56, "hydrogen_bonds_accepted": 0, "angle_from_the_leaving_atom": 112}, {"atoms": "Si3–F6", "group": "F", "length_ang": 1.588, "bond_order": 0.66, "charge": -0.56, "hydrogen_bonds_accepted": 0, "angle_from_the_leaving_atom": 111}]}, {"point": "held point 1", "what": "No lower saddle was found for this part, in which Si3–O9 forms. In its place this is the structure relaxed with Si3–O9 held apart, from which DFT falls to the bonded side when it's let go.", "force_left_on_that_bond_eV_per_ang": 0.04, "free_energy_at_25_C_kJ_per_mol": {"ωB97M-V": 21.5, "PBE0-D3(BJ)": 22.1, "r²SCAN-D4": 19.2, "LC-ωPBE-D3(BJ)": 22.7, "CCSD(T)": 24.5, "ωB97M-V in C-PCM": 34.4}, "energy_without_thermal_terms_by_ωB97M-V_kJ_per_mol": -24.7, "note": "By ωB97M-V, with the thermal terms, it lies under a neighbouring minimum, and so is no barrier from that side.", "centre": "Si3", "centre's_charge": 2.1, "centre's_neighbours": [{"atoms": "Si3–N2", "group": "NH(B), which leaves", "length_ang": 1.687, "bond_order": 0.77, "charge": -0.99, "hydrogen_bonds_accepted": 0}, {"atoms": "Si3–F4", "group": "F", "length_ang": 1.588, "bond_order": 0.66, "charge": -0.56, "hydrogen_bonds_accepted": 0, "angle_from_the_leaving_atom": 113}, {"atoms": "Si3–F5", "group": "F", "length_ang": 1.587, "bond_order": 0.66, "charge": -0.56, "hydrogen_bonds_accepted": 0, "angle_from_the_leaving_atom": 111}, {"atoms": "Si3–F6", "group": "F", "length_ang": 1.589, "bond_order": 0.66, "charge": -0.56, "hydrogen_bonds_accepted": 0, "angle_from_the_leaving_atom": 114}, {"atoms": "Si3–O9", "group": "OH₂", "length_ang": 3.369, "bond_order": 0, "charge": -0.78, "hydrogen_bonds_accepted": 1, "angle_from_the_leaving_atom": 74}]}, {"point": "intermediate 1", "what": "an adduct", "molecules": "BSiH₅NOF₃ + 3 H₂O", "free_energy_at_25_C_kJ_per_mol": {"ωB97M-V": 4.8, "PBE0-D3(BJ)": 4.9, "r²SCAN-D4": -2.3, "LC-ωPBE-D3(BJ)": 2.8, "CCSD(T)": 12.7, "ωB97M-V in C-PCM": 12.2}, "energy_without_thermal_terms_by_ωB97M-V_kJ_per_mol": -42.9, "centre": "Si3", "centre's_charge": 2.0, "centre's_neighbours": [{"atoms": "Si3–N2", "group": "NH(B), which leaves", "length_ang": 1.742, "bond_order": 0.7, "charge": -0.97, "hydrogen_bonds_accepted": 0}, {"atoms": "Si3–F4", "group": "F", "length_ang": 1.637, "bond_order": 0.61, "charge": -0.6, "hydrogen_bonds_accepted": 0, "angle_from_the_leaving_atom": 120}, {"atoms": "Si3–F5", "group": "F", "length_ang": 1.688, "bond_order": 0.52, "charge": -0.65, "hydrogen_bonds_accepted": 0, "angle_from_the_leaving_atom": 92}, {"atoms": "Si3–F6", "group": "F", "length_ang": 1.69, "bond_order": 0.5, "charge": -0.62, "hydrogen_bonds_accepted": 1, "angle_from_the_leaving_atom": 94}, {"atoms": "Si3–O8", "group": "OH₂", "length_ang": 1.729, "bond_order": 0.57, "charge": -0.73, "hydrogen_bonds_accepted": 0, "angle_from_the_leaving_atom": 122}], "imaginary_modes_counted_as_real_per_cm": ["56i"]}, {"point": "saddle 1", "what": "Between the two ends of its descents, H19 moves from O9 to O8, H20 moves from O8 to O10 and H21 moves from O10 to N2.", "unstable_mode_per_cm": "961i", "that_mode_mostly_changes": ["O10–H21", "N2–H21"], "free_energy_at_25_C_kJ_per_mol": {"ωB97M-V": 52.0, "PBE0-D3(BJ)": 47.6, "r²SCAN-D4": 38.9, "LC-ωPBE-D3(BJ)": 45.5, "CCSD(T)": 61.7, "ωB97M-V in C-PCM": 60.4}, "energy_without_thermal_terms_by_ωB97M-V_kJ_per_mol": 10.4, "centre": "Si3", "centre's_charge": 1.99, "centre's_neighbours": [{"atoms": "Si3–N2", "group": "NH₂(B), which leaves", "length_ang": 1.836, "bond_order": 0.54, "charge": -0.93, "hydrogen_bonds_accepted": 0}, {"atoms": "Si3–F4", "group": "F", "length_ang": 1.686, "bond_order": 0.51, "charge": -0.64, "hydrogen_bonds_accepted": 0, "angle_from_the_leaving_atom": 89}, {"atoms": "Si3–F5", "group": "F", "length_ang": 1.699, "bond_order": 0.51, "charge": -0.65, "hydrogen_bonds_accepted": 0, "angle_from_the_leaving_atom": 88}, {"atoms": "Si3–F6", "group": "F", "length_ang": 1.638, "bond_order": 0.6, "charge": -0.59, "hydrogen_bonds_accepted": 0, "angle_from_the_leaving_atom": 118}, {"atoms": "Si3–O9", "group": "OH", "length_ang": 1.656, "bond_order": 0.74, "charge": -0.89, "hydrogen_bonds_accepted": 1, "angle_from_the_leaving_atom": 120}], "other_changing_bonds": [{"atoms": "N2–H21", "length_ang": 1.257, "bond_order": 0.43}, {"atoms": "O10–H21", "length_ang": 1.276, "bond_order": 0.37}], "other_imaginary_modes_counted_as_real_per_cm": ["37i"]}, {"point": "intermediate 2", "what": "an adduct", "molecules": "BSiH₅NOF₃ + 3 H₂O", "free_energy_at_25_C_kJ_per_mol": {"ωB97M-V": 14.8, "PBE0-D3(BJ)": 18.1, "r²SCAN-D4": 11.7, "LC-ωPBE-D3(BJ)": 13.8, "CCSD(T)": 20.2, "ωB97M-V in C-PCM": 19.5}, "energy_without_thermal_terms_by_ωB97M-V_kJ_per_mol": -31.3, "centre": "Si3", "centre's_charge": 2.03, "centre's_neighbours": [{"atoms": "Si3–N2", "group": "NH₂(B), which leaves", "length_ang": 2.086, "bond_order": 0.33, "charge": -0.83, "hydrogen_bonds_accepted": 0}, {"atoms": "Si3–F4", "group": "F", "length_ang": 1.62, "bond_order": 0.61, "charge": -0.59, "hydrogen_bonds_accepted": 0, "angle_from_the_leaving_atom": 85}, {"atoms": "Si3–F5", "group": "F", "length_ang": 1.657, "bond_order": 0.57, "charge": -0.62, "hydrogen_bonds_accepted": 0, "angle_from_the_leaving_atom": 177}, {"atoms": "Si3–F6", "group": "F", "length_ang": 1.627, "bond_order": 0.59, "charge": -0.57, "hydrogen_bonds_accepted": 0, "angle_from_the_leaving_atom": 85}, {"atoms": "Si3–O7", "group": "OH", "length_ang": 1.632, "bond_order": 0.77, "charge": -0.91, "hydrogen_bonds_accepted": 1, "angle_from_the_leaving_atom": 86}], "imaginary_modes_counted_as_real_per_cm": ["59i"]}, {"point": "saddle 2", "what": "Between the two ends of its descents, Si3–N2 breaks.", "unstable_mode_per_cm": "148i", "that_mode_mostly_changes": ["N2–Si3"], "free_energy_at_25_C_kJ_per_mol": {"ωB97M-V": 12.7, "PBE0-D3(BJ)": 16.3, "r²SCAN-D4": 9.6, "LC-ωPBE-D3(BJ)": 13.6, "CCSD(T)": 18.6, "ωB97M-V in C-PCM": 16.5}, "energy_without_thermal_terms_by_ωB97M-V_kJ_per_mol": -31.4, "note": "By ωB97M-V, with the thermal terms, it lies under a neighbouring minimum, and so is no barrier from that side.", "centre": "Si3", "centre's_charge": 2.05, "centre's_neighbours": [{"atoms": "Si3–N2", "group": "NH₂(B), which leaves", "length_ang": 2.225, "bond_order": 0.26, "charge": -0.82, "hydrogen_bonds_accepted": 0}, {"atoms": "Si3–F4", "group": "F", "length_ang": 1.611, "bond_order": 0.62, "charge": -0.58, "hydrogen_bonds_accepted": 0, "angle_from_the_leaving_atom": 83}, {"atoms": "Si3–F5", "group": "F", "length_ang": 1.644, "bond_order": 0.59, "charge": -0.61, "hydrogen_bonds_accepted": 0, "angle_from_the_leaving_atom": 177}, {"atoms": "Si3–F6", "group": "F", "length_ang": 1.614, "bond_order": 0.61, "charge": -0.57, "hydrogen_bonds_accepted": 0, "angle_from_the_leaving_atom": 84}, {"atoms": "Si3–O7", "group": "OH", "length_ang": 1.622, "bond_order": 0.78, "charge": -0.91, "hydrogen_bonds_accepted": 1, "angle_from_the_leaving_atom": 84}], "other_imaginary_modes_counted_as_real_per_cm": ["18i"]}, {"point": "the products' complex", "molecules": "SiHOF₃ + BH₄N + 3 H₂O", "free_energy_at_25_C_kJ_per_mol": {"ωB97M-V": -29.0, "PBE0-D3(BJ)": -29.9, "r²SCAN-D4": -37.1, "LC-ωPBE-D3(BJ)": -27.8, "CCSD(T)": -25.8, "ωB97M-V in C-PCM": -28.3}, "energy_without_thermal_terms_by_ωB97M-V_kJ_per_mol": -68.9, "centre": "Si3", "centre's_charge": 2.12, "centre's_neighbours": [{"atoms": "Si3–N2", "group": "NH₂(B), which leaves", "length_ang": 3.465, "bond_order": 0, "charge": -0.77, "hydrogen_bonds_accepted": 0}, {"atoms": "Si3–F4", "group": "F", "length_ang": 1.59, "bond_order": 0.65, "charge": -0.57, "hydrogen_bonds_accepted": 0}, {"atoms": "Si3–F5", "group": "F", "length_ang": 1.591, "bond_order": 0.65, "charge": -0.57, "hydrogen_bonds_accepted": 0}, {"atoms": "Si3–F6", "group": "F", "length_ang": 1.59, "bond_order": 0.65, "charge": -0.56, "hydrogen_bonds_accepted": 0}, {"atoms": "Si3–O9", "group": "OH", "length_ang": 1.578, "bond_order": 0.86, "charge": -0.92, "hydrogen_bonds_accepted": 1}], "imaginary_modes_counted_as_real_per_cm": ["27i"]}], "barrier": {"at_25_C_kJ_per_mol": {"ωB97M-V": 52.0, "PBE0-D3(BJ)": 47.6, "r²SCAN-D4": 41.3, "LC-ωPBE-D3(BJ)": 45.5, "CCSD(T)": 61.7, "ωB97M-V in C-PCM": 60.4}, "range_over_the_methods_kJ_per_mol": 20.4, "that_range_as_percent_of_ωB97M-V's_barrier": 39, "by_ωB97M-V_it_runs": "from the separate reactants to saddle 1", "its_parts_by_ωB97M-V_kJ_per_mol": {"energy_in_a_vacuum": 70.6, "the_continuum": -60.3, "zero_point_energy": -2.4, "thermal_enthalpy": -0.9, "minus_T_times_entropy": 44.9}, "the_same_rise_by_the_structures'_B3LYP-D4_kJ_per_mol": 45.3}, "rates": [{"celsius": 25, "barrier_by_ωB97M-V_kJ_per_mol": 52.0, "log10_of_the_rate_per_second_in_pure_water": {"ωB97M-V": 3.7, "PBE0-D3(BJ)": 4.5, "r²SCAN-D4": 5.6, "LC-ωPBE-D3(BJ)": 4.8, "CCSD(T)": 2.0, "ωB97M-V in C-PCM": 2.2}}, {"celsius": 80, "barrier_by_ωB97M-V_kJ_per_mol": 60.9, "log10_of_the_rate_per_second_in_pure_water": {"ωB97M-V": 3.9, "PBE0-D3(BJ)": 4.5, "r²SCAN-D4": 5.8, "LC-ωPBE-D3(BJ)": 4.8, "CCSD(T)": 2.4, "ωB97M-V in C-PCM": 2.6}}, {"celsius": 160, "barrier_by_ωB97M-V_kJ_per_mol": 74.0, "log10_of_the_rate_per_second_in_pure_water": {"ωB97M-V": 4.0, "PBE0-D3(BJ)": 4.6, "r²SCAN-D4": 5.6, "LC-ωPBE-D3(BJ)": 4.8, "CCSD(T)": 2.9, "ωB97M-V in C-PCM": 3.0}}], "another_path": {"mechanism": "associative: the centre takes a new group, and the bond breaks afterwards", "points": ["the reactants' complex", "held point 1", "intermediate 1", {"point": "saddle 3", "what": "Between the two ends of its descents, H19 moves from O9 to O8.", "unstable_mode_per_cm": "250i", "that_mode_mostly_changes": ["O9–H19", "O8–H19"], "free_energy_at_25_C_kJ_per_mol": {"ωB97M-V": 12.0, "PBE0-D3(BJ)": 9.3, "r²SCAN-D4": 2.3, "LC-ωPBE-D3(BJ)": 8.5, "CCSD(T)": 21.8, "ωB97M-V in C-PCM": 20.8}, "energy_without_thermal_terms_by_ωB97M-V_kJ_per_mol": -34.2, "centre": "Si3", "centre's_charge": 1.99, "centre's_neighbours": [{"atoms": "Si3–N2", "group": "NH(B), which leaves", "length_ang": 1.752, "bond_order": 0.68, "charge": -0.97, "hydrogen_bonds_accepted": 0}, {"atoms": "Si3–F4", "group": "F", "length_ang": 1.686, "bond_order": 0.51, "charge": -0.64, "hydrogen_bonds_accepted": 0, "angle_from_the_leaving_atom": 94}, {"atoms": "Si3–F5", "group": "F", "length_ang": 1.645, "bond_order": 0.59, "charge": -0.6, "hydrogen_bonds_accepted": 0, "angle_from_the_leaving_atom": 119}, {"atoms": "Si3–F6", "group": "F", "length_ang": 1.707, "bond_order": 0.5, "charge": -0.66, "hydrogen_bonds_accepted": 0, "angle_from_the_leaving_atom": 91}, {"atoms": "Si3–O9", "group": "OH", "length_ang": 1.699, "bond_order": 0.62, "charge": -0.8, "hydrogen_bonds_accepted": 1, "angle_from_the_leaving_atom": 123}], "other_changing_bonds": [{"atoms": "O8–H19", "length_ang": 1.154, "bond_order": 0.47}, {"atoms": "O9–H19", "length_ang": 1.262, "bond_order": 0.36}]}, {"point": "intermediate 3", "what": "an adduct", "molecules": "BSiH₄NOF₃⁻ + H₃O⁺ + 2 H₂O", "free_energy_at_25_C_kJ_per_mol": {"ωB97M-V": 8.7, "PBE0-D3(BJ)": 6.6, "r²SCAN-D4": 0.8, "LC-ωPBE-D3(BJ)": 5.8, "CCSD(T)": 19.7, "ωB97M-V in C-PCM": 22.7}, "energy_without_thermal_terms_by_ωB97M-V_kJ_per_mol": -46.9, "centre": "Si3", "centre's_charge": 1.98, "centre's_neighbours": [{"atoms": "Si3–N2", "group": "NH(B), which leaves", "length_ang": 1.752, "bond_order": 0.68, "charge": -0.96, "hydrogen_bonds_accepted": 0}, {"atoms": "Si3–F4", "group": "F", "length_ang": 1.708, "bond_order": 0.48, "charge": -0.62, "hydrogen_bonds_accepted": 1, "angle_from_the_leaving_atom": 93}, {"atoms": "Si3–F5", "group": "F", "length_ang": 1.709, "bond_order": 0.5, "charge": -0.66, "hydrogen_bonds_accepted": 0, "angle_from_the_leaving_atom": 91}, {"atoms": "Si3–F6", "group": "F", "length_ang": 1.643, "bond_order": 0.6, "charge": -0.6, "hydrogen_bonds_accepted": 0, "angle_from_the_leaving_atom": 120}, {"atoms": "Si3–O9", "group": "OH", "length_ang": 1.695, "bond_order": 0.66, "charge": -0.86, "hydrogen_bonds_accepted": 1, "angle_from_the_leaving_atom": 122}], "imaginary_modes_counted_as_real_per_cm": ["129i", "18i"]}, {"point": "saddle 4", "what": "Between the two ends of its descents, H20 moves from O8 to O10 and H21 moves from O10 to N2.", "unstable_mode_per_cm": "950i", "that_mode_mostly_changes": ["O10–H21", "N2–H21"], "free_energy_at_25_C_kJ_per_mol": {"ωB97M-V": 52.0, "PBE0-D3(BJ)": 47.6, "r²SCAN-D4": 39.0, "LC-ωPBE-D3(BJ)": 45.5, "CCSD(T)": 61.9, "ωB97M-V in C-PCM": 60.9}, "energy_without_thermal_terms_by_ωB97M-V_kJ_per_mol": 9.6, "centre": "Si3", "centre's_charge": 1.99, "centre's_neighbours": [{"atoms": "Si3–N2", "group": "NH₂(B), which leaves", "length_ang": 1.836, "bond_order": 0.54, "charge": -0.93, "hydrogen_bonds_accepted": 0}, {"atoms": "Si3–F4", "group": "F", "length_ang": 1.686, "bond_order": 0.51, "charge": -0.64, "hydrogen_bonds_accepted": 0, "angle_from_the_leaving_atom": 89}, {"atoms": "Si3–F5", "group": "F", "length_ang": 1.699, "bond_order": 0.51, "charge": -0.65, "hydrogen_bonds_accepted": 0, "angle_from_the_leaving_atom": 88}, {"atoms": "Si3–F6", "group": "F", "length_ang": 1.638, "bond_order": 0.6, "charge": -0.59, "hydrogen_bonds_accepted": 0, "angle_from_the_leaving_atom": 119}, {"atoms": "Si3–O9", "group": "OH", "length_ang": 1.656, "bond_order": 0.74, "charge": -0.89, "hydrogen_bonds_accepted": 1, "angle_from_the_leaving_atom": 120}], "other_changing_bonds": [{"atoms": "N2–H21", "length_ang": 1.257, "bond_order": 0.43}, {"atoms": "O10–H21", "length_ang": 1.277, "bond_order": 0.37}], "other_imaginary_modes_counted_as_real_per_cm": ["60i"]}, "intermediate 2", "saddle 2", "the products' complex"], "barrier_at_25_C_kJ_per_mol": {"ωB97M-V": 52.0, "PBE0-D3(BJ)": 47.6, "r²SCAN-D4": 41.3, "LC-ωPBE-D3(BJ)": 45.5, "CCSD(T)": 61.9, "ωB97M-V in C-PCM": 60.9}}, "net_reaction": {"about": "That bond's reaction with the neutral reagent, between separate molecules in the continuum with no explicit water, each at 1 mol/L but for water, which is pure. Against eight measured equilibria, ωB97M-V's net reactions are 28 kJ/mol (109%) too favourable for the four in which HF replaces a borate's OH, and 6 (47%) off on average for the rest.", "smiles": "BN[Si](F)(F)F + O >> BN + O[Si](F)(F)F", "free_energy_at_25_C_kJ_per_mol": {"ωB97M-V": -55.1, "PBE0-D3(BJ)": -54.1, "r²SCAN-D4": -59.1, "LC-ωPBE-D3(BJ)": -53.2, "CCSD(T)": -54.7, "ωB97M-V in C-PCM": -60.8}, "energy_without_thermal_terms_by_ωB97M-V_kJ_per_mol": -44.0}, "other_saddles_or_held_points": {"about": "These are the structures' own B3LYP-D4 energies, with no thermal terms, above the reactants' complex. None is on the paths above.", "list": [{"between": ["the reactants' complex", "intermediate 3"], "is_a_saddle": true, "energy_kJ_per_mol": 26.0, "changing_bonds_ang": ["Si–O 2.30"]}, {"between": ["the products' complex", "intermediate 3"], "is_a_saddle": true, "energy_kJ_per_mol": 33.2, "changing_bonds_ang": ["N–Si 1.91", "N–H 1.33", "O–H 1.55", "O–H 1.03", "O–H 1.20"]}]}, "starts_in_the_search": 8712, "doubts": ["Some of these results are doubtful; see the notes after them."], "series": ["SiF₃ bound to N, in which what changes is the group that leaves", "SiF₃–NHBH₂ with each etchant"], "structures_ang": {"the separate cluster": ["B 1.322 -0.371 -0.742", "N 0.329 -0.549 0.253", "Si -1.024 0.444 0.425", "F -1.841 0.043 1.724", "F -0.648 1.982 0.551", "F -2.027 0.363 -0.804", "H 2.254 -1.130 -0.798", "H 1.203 0.550 -1.513", "H 0.432 -1.332 0.904"], "the reactants' complex": ["B 2.633 -0.423 -1.762", "N 1.335 -0.503 -1.208", "Si -0.117 -0.440 -2.057", "F -0.693 1.029 -2.268", "F 0.016 -1.049 -3.517", "F -1.257 -1.244 -1.299", "O 0.019 2.055 0.966", "O 0.889 -0.472 1.664", "O -1.689 -1.293 1.982", "O -2.536 1.053 0.826", "H 3.587 -0.447 -1.026", "H 2.764 -0.334 -2.958", "H 1.260 -0.560 -0.178", "H 0.449 1.208 1.233", "H 0.457 2.312 0.141", "H -0.001 -0.850 1.885", "H 1.462 -0.654 2.423", "H -2.029 -1.327 2.889", "H -2.087 -0.478 1.585", "H -1.647 1.483 0.774", "H -2.816 0.933 -0.094"], "held point 1": ["B -1.853 -0.559 1.536", "N -1.188 0.211 0.552", "Si -1.660 1.701 -0.084", "F -1.551 1.750 -1.667", "F -3.170 2.017 0.287", "F -0.816 2.936 0.453", "O 0.594 -0.961 -2.230", "O 1.081 -2.401 0.066", "O 1.558 1.291 -0.992", "O 2.218 -0.177 1.233", "H -1.363 -1.603 1.885", "H -2.889 -0.161 2.004", "H -0.307 -0.169 0.199", "H 0.918 -0.097 -1.872", "H -0.345 -0.819 -2.420", "H 0.836 -1.967 -0.790", "H 0.236 -2.601 0.497", "H 2.348 1.685 -1.390", "H 1.872 0.851 -0.163", "H 1.674 0.090 1.990", "H 1.807 -1.016 0.906"], "intermediate 1": ["B 2.643 0.653 -1.277", "N 2.140 0.646 0.035", "Si 1.028 -0.398 0.876", "F 1.574 -1.711 1.687", "F 1.143 0.523 2.285", "F 0.733 -1.372 -0.474", "O -2.385 -0.649 -0.822", "O -0.673 -0.087 0.918", "O -1.811 1.429 2.646", "O -0.629 -0.978 -2.850", "H 3.428 1.519 -1.592", "H 2.312 -0.179 -2.083", "H 2.492 1.398 0.627", "H -1.868 -0.774 -1.662", "H -2.828 -1.496 -0.656", "H -1.707 1.097 3.553", "H -1.374 -0.372 0.187", "H -2.770 1.458 2.498", "H -1.102 0.513 1.628", "H 0.076 -1.048 -2.176", "H -0.423 -0.172 -3.348"], "saddle 1": ["B 2.293 -0.875 1.700", "N 1.385 -0.147 0.827", "Si -0.394 0.016 1.250", "F -0.547 -1.658 1.109", "F -0.144 1.685 1.442", "F -0.833 -0.083 2.825", "O -2.219 2.724 -0.806", "O -1.068 -1.369 -2.121", "O -1.507 0.234 0.043", "O 1.433 -1.453 -1.344", "H 3.423 -0.480 1.820", "H 1.905 -1.867 2.254", "H 1.783 0.756 0.552", "H -1.939 3.436 -0.209", "H -3.185 2.805 -0.843", "H -1.233 -0.879 -2.941", "H 2.016 -0.987 -1.967", "H -1.727 1.165 -0.208", "H -1.363 -0.769 -1.390", "H 0.505 -1.445 -1.750", "H 1.416 -0.810 -0.242"], "intermediate 2": ["B 1.286 -0.807 2.586", "N 0.562 -0.098 1.543", "Si 0.262 -1.340 -0.107", "F 1.780 -0.946 -0.508", "F 0.084 -2.376 -1.387", "F 0.144 -2.539 0.987", "O -0.996 -0.363 -0.462", "O -2.545 -0.821 -2.579", "O -0.726 2.397 -0.807", "O 1.754 2.308 0.389", "H 2.475 -0.931 2.468", "H 0.682 -1.265 3.518", "H -0.372 0.212 1.824", "H -2.056 -0.718 -3.411", "H -1.542 -0.596 -1.267", "H -2.889 -1.728 -2.610", "H 1.076 0.710 1.140", "H -1.383 2.871 -0.275", "H -0.906 1.445 -0.647", "H 0.903 2.450 -0.092", "H 2.407 2.135 -0.305"], "saddle 2": ["B 1.338 -0.744 2.608", "N 0.579 -0.066 1.592", "Si 0.247 -1.411 -0.148", "F 1.779 -1.035 -0.476", "F 0.072 -2.439 -1.419", "F 0.066 -2.551 0.980", "O -0.960 -0.379 -0.482", "O -2.567 -0.800 -2.537", "O -0.766 2.394 -0.765", "O 1.784 2.312 0.286", "H 2.536 -0.789 2.497", "H 0.764 -1.280 3.519", "H -0.372 0.200 1.854", "H -2.128 -0.633 -3.386", "H -1.537 -0.590 -1.276", "H -2.871 -1.720 -2.597", "H 1.056 0.726 1.129", "H -1.394 2.838 -0.175", "H -0.911 1.434 -0.618", "H 0.905 2.450 -0.143", "H 2.381 2.085 -0.443"], "the products' complex": ["B 0.275 -1.626 2.729", "N 1.418 -1.445 1.963", "Si 0.572 1.820 1.171", "F 2.113 1.651 1.520", "F 0.357 3.382 0.956", "F -0.231 1.453 2.493", "O -1.481 -0.806 -3.082", "O -1.126 1.874 -2.537", "O 0.098 1.061 -0.129", "O -0.240 -1.352 -0.751", "H 0.332 -1.485 3.929", "H -0.765 -1.919 2.185", "H 2.323 -1.202 2.358", "H -0.978 -1.071 -3.867", "H -1.362 0.173 -3.014", "H -0.652 1.738 -1.689", "H -0.854 -1.801 -0.149", "H -0.023 0.045 -0.311", "H -0.718 -1.265 -1.621", "H -0.491 2.335 -3.106", "H 1.435 -1.560 0.953"], "saddle 3": ["B 3.520 0.831 0.952", "N 2.584 -0.206 1.073", "Si 0.896 -0.252 1.538", "F 0.802 1.408 1.817", "F 0.515 -0.531 3.114", "F 0.845 -1.935 1.256", "O -2.754 0.411 -2.233", "O -1.531 1.848 -0.472", "O -0.372 -0.067 0.421", "O -1.531 -1.880 -1.203", "H 3.231 1.977 1.193", "H 4.647 0.559 0.595", "H -0.947 -2.359 -1.814", "H -0.708 -0.847 -0.091", "H -2.423 -0.470 -1.938", "H -2.068 1.386 -1.209", "H -3.719 0.371 -2.140", "H 2.944 -1.131 0.837", "H -0.927 0.985 -0.001", "H -2.083 -2.566 -0.792", "H -0.918 2.468 -0.903"], "intermediate 3": ["B 2.018 0.059 0.962", "N 1.080 1.102 0.991", "Si -0.617 1.186 1.420", "F -0.711 -0.485 1.759", "F -0.634 2.868 1.120", "F -1.050 1.484 2.976", "O -0.703 -2.634 0.110", "O -1.385 -0.812 -1.552", "O -1.836 0.963 0.265", "O 0.740 0.199 -2.604", "H 3.151 0.308 0.611", "H 1.725 -1.067 1.276", "H 1.451 2.010 0.713", "H -1.101 -1.625 -0.990", "H -0.587 -1.974 0.828", "H -1.638 -0.104 -0.859", "H -0.540 -0.455 -2.006", "H -2.125 1.789 -0.154", "H 1.209 0.648 -1.880", "H 0.180 -3.007 -0.043", "H 1.372 -0.456 -2.943"], "saddle 4": ["B 2.059 -1.069 1.847", "N 1.327 -0.268 0.878", "Si -0.407 0.243 1.199", "F -0.853 -1.383 1.196", "F 0.132 1.853 1.261", "F -0.911 0.371 2.753", "O -1.573 3.038 -1.160", "O -1.150 -1.188 -2.163", "O -1.422 0.541 -0.075", "O 1.213 -1.742 -1.180", "H 3.236 -0.872 1.991", "H 1.480 -1.927 2.457", "H 1.891 0.524 0.555", "H -2.452 3.211 -1.532", "H -1.440 3.746 -0.509", "H -1.778 -1.924 -2.097", "H 1.902 -1.451 -1.801", "H -1.455 1.470 -0.417", "H -1.394 -0.566 -1.431", "H 0.323 -1.594 -1.641", "H 1.273 -1.013 -0.133"]}, "notes_on_the_results": {"doubts": ["For intermediate 3: a further imaginary mode of 129i cm⁻¹ remained, though it was pushed along that mode and relaxed again."]}, "run_times": ["search by a learned potential (OrbMol-v2) plus a model of solvation, 2 runs (12 to 21 atoms): 287 to 1,062 s each on 16 vCPUs (AMD EPYC, Intel Xeon).", "convergence of saddles, with the descents to their ends, by B3LYP-D4 in C-PCM water, in PySCF, 7 runs (21 atoms): 267 to 611 s each on 8 vCPUs (AMD EPYC, Intel Xeon).", "relaxation of the lowest candidates by B3LYP-D4 in C-PCM water, in PySCF, 7 runs (21 atoms): 104 to 459 s each on 8 vCPUs (AMD EPYC, Intel Xeon).", "vibrations by B3LYP-D4 in C-PCM water, in PySCF, 11 runs (21 atoms): 291 to 649 s each on 16 vCPUs (AMD EPYC, Intel Xeon).", "def2-TZVPD single points in PySCF, in four functionals in SMD water, and in ωB97M-V also in C-PCM and a vacuum, 19 runs (3 to 21 atoms): 18 to 687 s each on 4 vCPUs (AMD EPYC, Intel Xeon).", "search by a learned potential (OrbMol-v2) plus a model of solvation, 4 runs (3 to 9 atoms): 10 to 221 s each on 4 vCPUs (AMD EPYC, Intel Xeon).", "relaxation of the lowest candidates by B3LYP-D4 in C-PCM water, in PySCF, 5 runs (3 to 12 atoms): 16 to 133 s each on 4 vCPUs (AMD EPYC).", "vibrations by B3LYP-D4 in C-PCM water, in PySCF, 5 runs (3 to 12 atoms): 7 to 235 s each on 4 vCPUs (AMD EPYC, Intel Xeon)."]}